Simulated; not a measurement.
{"formula": "PuI2Cl", "space_group": "Immm", "property": "refractive index and optical absorption", "method": {"name": "r²SCAN+rVV10 by independent particles, moved to HSE06's gap, without excitons, local fields, phonons or spin–orbit coupling", "program": "dft", "known_error": "We have no test on magnets, and in our tests on 54 other crystals with direct gaps over 1.2 eV, it missed the refractive index measured below the gap by 3% on average."}, "notes": ["Spin–orbit coupling, which is left out, splits a partly filled f shell, and may change the gap and this spectrum markedly.", "The onsets share the error of HSE06's gap. We have no test on such magnets, and in our tests on four magnetic dioxides of actinides HSE06 missed the measured gap by 0.3 eV on average.", "Coordinates of k are in the reciprocal axes of the conventional cell.", "The remaining notes are on the crystal's structure and ground state.", "A partly filled 5f shell has several states in r²SCAN, and a calculation can end in one that is up to 0.1 eV per atom above the lowest, with another gap and another ranking of the magnetic orders.", "r²SCAN puts the filled 5f levels of plutonium too high and the empty ones too low, so the real gap may be much wider than r²SCAN's, as it was by 1.5 to 2 eV in our tests of three dioxides.", "With spin–orbit coupling a gap in r²SCAN+rVV10 is usually too narrow, so it needn't be nearer the real one than the gap without.", "r²SCAN+rVV10 can choose the wrong magnetic order, or give one to a crystal that really has none."], "caution": "Some of these results are doubtful; see the notes after them.", "values": {"refractive_index_at_long_wavelengths": 1.93, "electronic_permittivity": 3.74, "refractive_index_at_589_nm": 1.99, "refractive_index_at_589_nm_by_polarisation": {"along a": 2.12, "along b": 1.89, "along c": 1.97}, "birefringence_at_long_wavelengths": 0.187, "birefringence_at_589_nm": 0.227, "abbe_number": null, "onset_of_direct_absorption_at_1_per_μm_eV": 3.3, "onset_above_band_gap_eV": 0.79, "onset_of_direct_absorption_at_10_per_μm_eV": 3.39, "direct_absorption_at_589_nm_per_μm": 0, "efficiency_of_an_ideal_solar_cell_0.5_μm_thick_by_direct_absorption_percent": 2.1}, "structure": {"cell": {"a": 4.47, "b": 5.451, "c": 13.178}, "sites": [["Pu", "2a", 0, 0, 0], ["I", "4j", 0.5, 0, 0.1624], ["Cl", "2d", 0.5, 0, 0.5]], "relaxed_in": "r²SCAN+rVV10", "starting_structure": "a calculated one from the Alexandria database"}, "ground_state": {"method": "r²SCAN+rVV10", "program": "dft", "energy_above_hull_meV_per_atom": 56, "magnetic_order": "ferromagnetic", "kind_of_order_is_decided_in_this_method": false}, "notes_on_the_results": {"notes": ["Every transition is moved up by 2.12 eV, which makes the least direct gap 3.00 eV, as in HSE06. The band gap in HSE06 is 2.52 eV, and without phonons nothing is absorbed between the two.", "The transition across r²SCAN+rVV10's least direct gap, at the zone-boundary point k = (0.5, 0.5, 0), is forbidden or nearly so: its Kane energy 2|p|²/m is under 0.01 eV. No transition at that point up to 3.0 eV higher has a mean Kane energy of 1 eV.", "The polarisations' onsets lie close together: their spread, from where one reaches 1 per μm to where all do, is 0.04 eV.", "Up to 10 eV, the mean ε₂, smoothed by 0.1 eV, has peaks of 1.5 at 3.5 eV and 5.8 at 9.6 eV.", "The mean index rises by 0.0540 from 656 to 486 nm, for an Abbe number of 18.4, which doesn't count, since with phonons the crystal would absorb some of that light across its indirect gap.", "Sunlight (AM1.5G) offers 6.0 mA/cm² above the band gap of 2.52 eV, of which a film 500 nm thick on a mirror, with no reflection at its front, absorbs 1.1 by direct transitions. With only the radiative loss of a perfect absorber with that gap, a film's efficiency would be 2.1%. With so indirect a gap a real film also absorbs with a phonon's help, as silicon does, and could be far more efficient. That is as uncertain as the absorption near the edge.", "The shift exceeds the gap that it corrects, so the strength of the absorption near the edge is uncertain. Where that absorption is strong, the index is uncertain too, even at long wavelengths. In a magnet one shift for all transitions is crude, and those within an ion's own shell, which colour many such crystals, are missing. Local fields would lower the index and the absorption most for light polarised perpendicular to its layers. In our tests on four layered semiconductors, that index less the one within the layers was 0.2 to 0.6 too high, so a large birefringence may be half the real one, and a small one many times too small or of the wrong sign. With Pu, spin–orbit coupling could lower the edge by anything from almost nothing to about 1.2 eV, and no value from this spectrum is corrected for that. If p, d or f levels of Pu and I form a band edge, spin–orbit coupling mixes them, which can brighten a weak or forbidden transition, though not one that parity forbids. r²SCAN+rVV10 misplaces the f levels of Pu, so the transitions from or to them are unreliable.", "The remaining notes are on the crystal's structure and ground state.", "The crystal's relaxation moved far from the starting structure.", "The crystal's relaxation began in space group C2/m with 4 atoms in the primitive cell, and ended within 0.03 Å of the higher symmetry of space group Immm.", "The ground state's moments on plutonium are the spins alone, without the orbital moments that spin–orbit coupling brings. The real moments on plutonium, and their order, may be quite different, or they may vanish.", "The magnetic order is undecided, since the lowest states are too close to rank with confidence."]}, "run_times": {"this_property": ["HSE06 single point with band energies, 2 runs (4 atoms, 48 k-points, bands at 3 k-points, spin-polarised): 2.3 to 7.2 min each on 16 vCPUs (Intel Xeon).", "PBEsol+U single point, 2 runs (4 atoms, 16 k-points, spin-polarised): 8 to 11 s each on 4 vCPUs (Intel Xeon).", "PBEsol+U search for the lowest filling of the orbitals (4 atoms, 16 k-points, spin-polarised, light settings): 78 s on 4 vCPUs (Intel Xeon).", "r²SCAN+rVV10 single point with independent-particle optics, 2 runs (4 atoms, 288 k-points, spin-polarised): 2.3 min (1 k-point for the optics, 20 empty bands) and 59 min (40 empty bands, k·p interpolation between the k-points) on 4 vCPUs (Intel Xeon).", "Together these used 6.7 vCPU-hours."]}}